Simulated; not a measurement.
{"material": "amorphous Si₀.₈Ti₀.₂O₁.₂₂N₀.₅₂ on 4H-SiC", "family": "amorphous insulators on GaN and silicon carbide", "design": {"channel": "4H-SiC", "host": "Si", "guest": "Ti", "share": 0.2, "nitrogen": 0.3}, "what": "one cell of amorphous Si₀.₈Ti₀.₂O₁.₂₂N₀.₅₂", "formula": "Ti9N24O54Si36", "method": "Quenched from the melt with the learned potential PET-MAD, which also gave the vibrations, and relaxed with its cell in r²SCAN (our DFT code). The gap with vibrations is from one snapshot, so its difference from the gap at rest is noisy. A gap is at Γ. It passes over one filled level for every 20 anions, and up to as many empty ones that are spread over fewer than ten atoms. The optical permittivity is from r²SCAN in VASP.", "check_against_measurements": {"summary": "Barriers for holes were compared with 18 photoemission values from three groups, mostly of simple oxides on GaN. A change of insulator within one group's values was 0.63 eV off, against 1.03 eV for predicting no change, but among the metal oxides alone it was hardly better than predicting no change. Barriers for electrons failed the same check (1.6 eV off, no better than no change), and oxynitrides, the interface's own dipole and the other properties are unchecked.", "properties": {"barrier for holes": {"bar": "missed, with an error in a change of 0.63 eV, where 0.5 was allowed and predicting no change gives 1.03", "least_change_taken_as_resolved": "0.65 eV"}}, "failed": {"barrier for electrons": "an error in a change of 1.63 eV, against a bar of 0.50 and 1.60 for predicting no change"}}, "known_limit": "Against 12 measured cases on GaN and SiC, ten of this method's conduction edges were within about 0.8 eV, as often high as low. MgO's was about 3 eV too low, and that of an oxide of Al and Ti 1.5 eV too high. So a change in the barrier for electrons between insulators was no better than predicting none.", "caveats": ["By our own rule, a cell is partly crystallised if its cations' strongest Bragg peak is over half a perfect crystal's. Glassy ones have 0.15 to 0.4 of it, and some lie between.", "The hybrid's gaps of these glasses can miss those of real films by about 2 eV either way. Silica's is 9.9 eV against a measured 8.9 (Afanas'ev and Stesmans, 2000), and MgO's barriers on GaN are 2.3 eV for holes and 0.1 for electrons, against a measured 1.2 and 2.8 (Supardan and colleagues, 2019)."], "quench_ps": 13.8, "partly_crystallised": false, "density_g_cm3": 2.405, "optical_permittivity_zz": 2.947, "gap_ev": {"r2scan": 2.844, "hse06": 3.92, "dielectric_dependent_pbe0": 5.485, "dielectric_dependent_pbe0_with_vibrations": 5.292}, "cations": {"Si": {"anions_around": 3.917, "median_bond_angstrom": 1.641}, "Ti": {"anions_around": 5.0, "median_bond_angstrom": 1.958}}, "largest_force_left_ev_angstrom": 0.054, "structure_from_learned_potential": {"lattice_angstrom": [[12.241, 0.0, 0.0], [0.0, 12.241, 0.0], [0.0, 0.0, 12.241]], "sites_fractional": [["Si", 0.3166, 0.4468, 0.5598], ["Si", 0.5701, 0.4781, 0.5959], ["O", 0.6752, 0.1592, 0.0922], ["Si", 0.2107, 0.8615, 0.686], ["N", 0.622, 0.4184, 0.4817], ["N", 0.8172, 0.3423, 0.4683], ["N", 0.5592, 0.9966, 0.6868], ["Si", 0.1111, 0.4159, 0.6768], ["Ti", 0.6886, 0.2912, 0.563], ["N", 0.0589, 0.4515, 0.0238], ["Si", 0.2357, 0.2197, 0.6202], ["N", 0.6091, 0.0721, 0.8985], ["Si", 0.0964, 0.059, 0.7607], ["N", 0.2408, 0.363, 0.6418], ["N", 0.4239, 0.1854, 0.3859], ["N", 0.0274, 0.0229, 0.2433], ["Si", 0.133, 0.6299, 0.5731], ["O", 0.22, 0.8341, 0.8166], ["N", 0.4521, 0.9357, 0.1008], ["Si", 0.9441, 0.5307, 0.0208], ["O", 0.7461, 0.6705, 0.8787], ["O", 0.8217, 0.5667, 0.7015], ["O", 0.4451, 0.8757, 0.3033], ["O", 0.7639, 0.0551, 0.7275], ["O", 0.5525, 0.5169, 0.9259], ["Ti", 0.5224, 0.9518, 0.9562], ["O", 0.831, 0.7654, 0.1128], ["O", 0.0478, 0.827, 0.1438], ["Si", 0.952, 0.7387, 0.1607], ["O", 0.1339, 0.1701, 0.6951], ["O", 0.9109, 0.8373, 0.4457], ["Si", 0.8068, 0.5609, 0.8328], ["Si", 0.7612, 0.4305, 0.1711], ["O", 0.7916, 0.5648, 0.4835], ["O", 0.8257, 0.1081, 0.2407], ["Si", 0.3204, 0.6918, 0.563], ["O", 0.6389, 0.8401, 0.197], ["N", 0.7506, 0.4447, 0.8794], ["Si", 0.9273, 0.0632, 0.1666], ["Si", 0.7558, 0.6214, 0.5976], ["O", 0.0089, 0.6308, 0.092], ["O", 0.6526, 0.4288, 0.0956], ["O", 0.2852, 0.964, 0.4415], ["Si", 0.8629, 0.9737, 0.752], ["O", 0.615, 0.296, 0.9327], ["Si", 0.1279, 0.5408, 0.1091], ["O", 0.2451, 0.8949, 0.0178], ["Si", 0.3119, 0.2665, 0.3861], ["O", 0.1104, 0.8312, 0.3481], ["O", 0.2259, 0.6039, 0.0472], ["N", 0.0294, 0.3614, 0.5862], ["N", 0.6455, 0.8344, 0.9767], ["O", 0.6499, 0.1678, 0.4997], ["Si", 0.7383, 0.1995, 0.2029], ["O", 0.6253, 0.2082, 0.7252], ["Si", 0.0604, 0.3562, 0.9219], ["O", 0.5854, 0.0318, 0.2657], ["O", 0.4144, 0.6857, 0.6544], ["O", 0.9242, 0.5678, 0.8973], ["Si", 0.9239, 0.135, 0.9269], ["Si", 0.2598, 0.9348, 0.8937], ["Si", 0.5908, 0.9419, 0.5604], ["O", 0.9024, 0.9242, 0.6362], ["Si", 0.3407, 0.6405, 0.1055], ["N", 0.9633, 0.0517, 0.8113], ["Si", 0.7443, 0.4528, 0.4236], ["Si", 0.3225, 0.8829, 0.1224], ["O", 0.628, 0.3988, 0.6867], ["O", 0.8101, 0.3082, 0.1727], ["O", 0.793, 0.1959, 0.9002], ["O", 0.3305, 0.3968, 0.433], ["N", 0.5771, 0.757, 0.7945], ["O", 0.7874, 0.7485, 0.597], ["O", 0.1187, 0.9567, 0.6757], ["N", 0.8218, 0.2932, 0.6739], ["O", 0.9476, 0.7036, 0.2875], ["N", 0.3944, 0.967, 0.8728], ["O", 0.2744, 0.3113, 0.2658], ["N", 0.3505, 0.1395, 0.6488], ["O", 0.5575, 0.8146, 0.5722], ["O", 0.0907, 0.5503, 0.6679], ["Si", 0.543, 0.7197, 0.6638], ["N", 0.2565, 0.5695, 0.5328], ["Ti", 0.726, 0.3173, 0.7819], ["Ti", 0.5583, 0.6636, 0.9511], ["Ti", 0.5676, 0.1353, 0.3757], ["O", 0.4228, 0.6769, 0.008], ["O", 0.3214, 0.7563, 0.1705], ["Ti", 0.3589, 0.0874, 0.4949], ["Ti", 0.2798, 0.4625, 0.2814], ["O", 0.1843, 0.0401, 0.8614], ["O", 0.439, 0.4663, 0.6048], ["O", 0.6409, 0.6557, 0.0795], ["O", 0.3314, 0.9118, 0.6539], ["O", 0.7444, 0.4775, 0.2926], ["O", 0.8015, 0.8705, 0.8153], ["N", 0.2382, 0.1963, 0.4807], ["O", 0.0446, 0.6641, 0.479], ["O", 0.3736, 0.5455, 0.1921], ["Si", 0.6743, 0.1768, 0.9639], ["Si", 0.6396, 0.0817, 0.7584], ["O", 0.3533, 0.7424, 0.4463], ["N", 0.617, 0.6085, 0.6173], ["Ti", 0.409, 0.0179, 0.7225], ["N", 0.0078, 0.2407, 0.9322], ["Si", 0.6958, 0.7758, 0.0965], ["O", 0.1059, 0.4045, 0.8113], ["Si", 0.828, 0.8635, 0.5456], ["Si", 0.5353, 0.9226, 0.2175], ["Si", 0.0043, 0.7587, 0.3953], ["Si", 0.6414, 0.4258, 0.9638], ["N", 0.9047, 0.0604, 0.037], ["N", 0.1988, 0.7478, 0.611], ["O", 0.6487, 0.2331, 0.2916], ["O", 0.2377, 0.9297, 0.2203], ["O", 0.7194, 0.936, 0.5196], ["Si", 0.0996, 0.9135, 0.2351], ["N", 0.151, 0.5111, 0.2384], ["Ti", 0.3113, 0.8534, 0.3585], ["O", 0.5114, 0.0098, 0.4777], ["Si", 0.9037, 0.3361, 0.5733], ["Si", 0.6995, 0.7951, 0.8517], ["O", 0.8461, 0.5061, 0.1018]]}, "structure_after_r2scan": {"lattice_angstrom": [[12.097, 0.166, -0.012], [0.166, 12.363, 0.159], [-0.012, 0.159, 12.199]], "sites_fractional": [["Si", 0.3156, 0.4502, 0.56], ["Si", 0.5705, 0.4801, 0.5936], ["O", 0.6747, 0.1615, 0.0913], ["Si", 0.2078, 0.863, 0.6909], ["N", 0.6201, 0.4197, 0.4796], ["N", 0.8189, 0.3425, 0.4685], ["N", 0.5579, 0.9978, 0.6893], ["Si", 0.1129, 0.4204, 0.6836], ["Ti", 0.6871, 0.2887, 0.5628], ["N", 0.0631, 0.4453, 0.03], ["Si", 0.2318, 0.2247, 0.6172], ["N", 0.6036, 0.0768, 0.8985], ["Si", 0.0948, 0.0635, 0.7557], ["N", 0.2413, 0.3644, 0.6411], ["N", 0.426, 0.1911, 0.3869], ["N", 0.0301, 0.0161, 0.2432], ["Si", 0.1301, 0.6335, 0.5845], ["O", 0.2141, 0.8386, 0.8234], ["N", 0.4522, 0.9345, 0.1024], ["Si", 0.946, 0.526, 0.0229], ["O", 0.7525, 0.6672, 0.8823], ["O", 0.8234, 0.5654, 0.7011], ["O", 0.4456, 0.8707, 0.3054], ["O", 0.7619, 0.05, 0.7298], ["O", 0.5519, 0.5198, 0.9203], ["Ti", 0.5229, 0.9539, 0.9593], ["O", 0.8302, 0.7589, 0.1129], ["O", 0.0485, 0.8189, 0.1467], ["Si", 0.9524, 0.7323, 0.1627], ["O", 0.1273, 0.1746, 0.6884], ["O", 0.9056, 0.8384, 0.4418], ["Si", 0.8092, 0.557, 0.8329], ["Si", 0.759, 0.4291, 0.1694], ["O", 0.7905, 0.5627, 0.4814], ["O", 0.827, 0.1066, 0.2403], ["Si", 0.3183, 0.6922, 0.5723], ["O", 0.641, 0.8389, 0.1974], ["N", 0.7519, 0.441, 0.8775], ["Si", 0.9286, 0.0596, 0.1663], ["Si", 0.7564, 0.6202, 0.5949], ["O", 0.0087, 0.6261, 0.0918], ["O", 0.6499, 0.4279, 0.0925], ["O", 0.282, 0.9713, 0.4446], ["Si", 0.8654, 0.9702, 0.7525], ["O", 0.6105, 0.2988, 0.9304], ["Si", 0.133, 0.5407, 0.1046], ["O", 0.2396, 0.9056, 0.023], ["Si", 0.3142, 0.2762, 0.3846], ["O", 0.1089, 0.8246, 0.3526], ["O", 0.2246, 0.6044, 0.0342], ["N", 0.027, 0.3768, 0.5918], ["N", 0.6461, 0.8339, 0.9734], ["O", 0.6502, 0.1681, 0.4993], ["Si", 0.739, 0.2, 0.2007], ["O", 0.6275, 0.2098, 0.7198], ["Si", 0.0613, 0.3524, 0.9272], ["O", 0.5822, 0.0294, 0.2676], ["O", 0.4139, 0.6853, 0.6638], ["O", 0.9292, 0.5574, 0.896], ["Si", 0.9228, 0.1341, 0.9253], ["Si", 0.2565, 0.9375, 0.8965], ["Si", 0.5873, 0.9422, 0.5638], ["O", 0.9021, 0.9196, 0.6362], ["Si", 0.3423, 0.6403, 0.088], ["N", 0.9627, 0.052, 0.8094], ["Si", 0.7436, 0.453, 0.4224], ["Si", 0.3232, 0.8789, 0.1231], ["O", 0.6306, 0.3988, 0.6847], ["O", 0.8105, 0.3073, 0.1723], ["O", 0.7894, 0.194, 0.8978], ["O", 0.331, 0.4041, 0.4321], ["N", 0.5841, 0.754, 0.7925], ["O", 0.7876, 0.7459, 0.5949], ["O", 0.1178, 0.9618, 0.6734], ["N", 0.8252, 0.288, 0.674], ["O", 0.949, 0.6982, 0.2912], ["N", 0.3942, 0.9625, 0.876], ["O", 0.2849, 0.3209, 0.2608], ["N", 0.345, 0.1371, 0.6471], ["O", 0.5528, 0.8172, 0.5748], ["O", 0.0923, 0.5538, 0.6823], ["Si", 0.5435, 0.7187, 0.6649], ["N", 0.2541, 0.5742, 0.541], ["Ti", 0.7293, 0.3155, 0.7812], ["Ti", 0.5597, 0.6651, 0.9441], ["Ti", 0.5693, 0.1353, 0.3748], ["O", 0.4183, 0.682, 0.987], ["O", 0.3258, 0.7502, 0.1579], ["Ti", 0.3562, 0.0925, 0.4934], ["Ti", 0.2959, 0.4691, 0.2729], ["O", 0.1873, 0.0461, 0.8553], ["O", 0.4386, 0.4689, 0.6051], ["O", 0.6358, 0.6573, 0.0795], ["O", 0.331, 0.9097, 0.6595], ["O", 0.7421, 0.4763, 0.2899], ["O", 0.8095, 0.8655, 0.8181], ["N", 0.2372, 0.2075, 0.4772], ["O", 0.0376, 0.6661, 0.491], ["O", 0.3841, 0.5422, 0.1705], ["Si", 0.6691, 0.1783, 0.9624], ["Si", 0.6372, 0.0838, 0.7581], ["O", 0.353, 0.7452, 0.4561], ["N", 0.6161, 0.6086, 0.614], ["Ti", 0.4057, 0.0149, 0.7249], ["N", 0.0019, 0.2415, 0.9324], ["Si", 0.6935, 0.7732, 0.0959], ["O", 0.1147, 0.3973, 0.8174], ["Si", 0.8268, 0.8619, 0.5462], ["Si", 0.5356, 0.921, 0.2207], ["Si", 0.0009, 0.7559, 0.3984], ["Si", 0.6396, 0.4257, 0.96], ["N", 0.9067, 0.0583, 0.0362], ["N", 0.1951, 0.7499, 0.6198], ["O", 0.6471, 0.2319, 0.2889], ["O", 0.2387, 0.9173, 0.2254], ["O", 0.7161, 0.9366, 0.5212], ["Si", 0.099, 0.9036, 0.2365], ["N", 0.1648, 0.52, 0.2348], ["Ti", 0.3124, 0.8588, 0.3685], ["O", 0.5068, 0.0123, 0.48], ["Si", 0.9049, 0.3392, 0.5748], ["Si", 0.7053, 0.7926, 0.8517], ["O", 0.8445, 0.5044, 0.1008]]}, "run_times": ["r²SCAN and HSE06 on the channel's crystal in our DFT code (8 atoms): 8 s on 16 vCPUs (Intel Xeon).", "melt, quench and vibrations of the glass with PET-MAD, 6 runs (123 atoms): 1,747 to 1,955 s each on 4 vCPUs (AMD EPYC).", "r²SCAN relaxation of the glass in our DFT code, 6 runs (123 atoms): 165 to 798 s each on 16 vCPUs (Intel Xeon).", "levels of the glass in our DFT code, once with HSE06 and twice with dielectric-dependent PBE0, 6 runs (123 atoms): 426 to 1,666 s each on 16 vCPUs (Intel Xeon).", "melt and quench of the insulator on the channel with PET-MAD, 10 runs (288 atoms): 859 to 1,303 s each on 16 vCPUs (AMD EPYC, Intel Xeon).", "r²SCAN relaxation of the stack in our DFT code, 10 runs (384 atoms): 230 to 464 s each on 16 vCPUs (Intel Xeon)."]}